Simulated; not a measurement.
{"formula": "C11H11Br2NO5", "space_group": "P-1", "property": "effective masses", "method": {"name": "r²SCAN+rVV10 without spin–orbit coupling or phonons, as the bare bands' conductivity masses, averaged over each edge's carriers at 300 K", "program": "The DFT code and BoltzTraP2 26.3.1"}, "notes": ["A carrier's mass is the harmonic mean over directions.", "The distance to the next band is the least at one k-point, among the states within 0.1 eV of the edge.", "A density-of-states mass gives the effective density of states at 300 K, and can lie under the conductivity mass where a band isn't parabolic.", "Values are capped at 50 mₑ. A heavier mass is only rough, and the interpolation's noise can make it far too light.", "Coordinates of k are in the reciprocal axes of the conventional cell.", "The remaining notes are on the crystal's structure and ground state.", "In a crystal of molecules, the gap in r²SCAN+rVV10 was typically 35 to 45% narrower than by G₀W₀ in our tests."], "structure": {"cell": {"a": 6.376, "b": 10.411, "c": 10.999, "alpha": 64.72, "beta": 78.6, "gamma": 79.47}, "sites": [["C", "2i", -0.0189, 0.0126, 0.3223], ["C", "2i", 0.0911, 0.1972, 0.6833], ["C", "2i", 0.0885, 0.6913, 0.3631], ["C", "2i", 0.0937, 0.6261, 0.1748], ["C", "2i", 0.1464, 0.3178, 0.8264], ["C", "2i", 0.1717, 0.6025, 0.3029], ["C", "2i", 0.1988, 0.2009, 0.7752], ["C", "2i", 0.2377, 0.7146, 0.0467], ["C", "2i", 0.2769, 0.6218, 0.9708], ["C", "2i", 0.3906, 0.6524, 0.8326], ["C", "2i", 0.4158, 0.1792, 0.3542], ["H", "2i", 0.0232, 0.9255, 0.7865], ["H", "2i", 0.0831, 0.9199, 0.6228], ["H", "2i", 0.147, 0.9697, 0.3406], ["H", "2i", 0.1569, 0.8201, 0.9915], ["H", "2i", 0.2144, 0.3528, 0.9743], ["H", "2i", 0.2365, 0.4074, 0.7549], ["H", "2i", 0.3071, 0.5225, 0.3351], ["H", "2i", 0.2593, 0.2429, 0.3492], ["H", "2i", 0.3899, 0.729, 0.0688], ["H", "2i", 0.3996, 0.0668, 0.3874], ["H", "2i", 0.5029, 0.1944, 0.4219], ["O", "2i", 0.1105, 0.4862, 0.1644], ["O", "2i", 0.1538, 0.1009, 0.6263], ["O", "2i", 0.2048, 0.2694, 0.9569], ["O", "2i", 0.4128, 0.5725, 0.7754], ["O", "2i", 0.4644, 0.7791, 0.7801], ["N", "2i", 0.2097, 0.4986, 0.0389], ["Br", "2i", 0.2016, 0.6723, 0.5178], ["Br", "2i", 0.4447, 0.0728, 0.8282]], "relaxed_in": "r²SCAN+rVV10", "starting_structure": "a measured one from the Crystallography Open Database"}, "values": {"electron_mass_mₑ": 9.4, "electron_masses_by_direction_mₑ": {"along a": 3.4, "at 17° from [1−1−1]": "over 50", "at 19° from the normal to the ab plane": "over 50"}, "electron_density_of_states_mass_mₑ": 8.1, "effective_density_of_conduction_states_at_300_K_per_cm3": 5.8e+20, "conduction_bottom_at": "zone-boundary point k = (0.5, 0, 0)", "distance_to_the_next_conduction_band_eV": 0.47, "hole_mass_mₑ": 9.8, "hole_masses_by_direction_mₑ": {"at 5° from [1−11]": 4.3, "at 27° from [11−1]": 16, "at 6° from [1−1−1]": "over 50"}, "hole_density_of_states_mass_mₑ": 7.1, "effective_density_of_valence_states_at_300_K_per_cm3": 4.7e+20, "valence_top_at": "zone-boundary point k = (0, 0.5, 0)", "distance_to_the_next_valence_band_eV": 0.06}, "ground_state": {"method": "r²SCAN+rVV10", "program": "dft", "energy_above_hull_meV_per_atom": 393, "magnetic_order": "none"}, "notes_on_the_results": {"notes": ["Electrons, whose edge lies at the zone-boundary point k = (0.5, 0, 0): 3.44 mₑ along a, 56 at 17° from [1−1−1] and 100 at 19° from the normal to the ab plane, with a harmonic mean of 9.43. Their density-of-states mass, with all bands and valleys, is 8.13 mₑ. At the edge's own wavevector, the next band lies 0.59 eV higher. Among the states within 0.1 eV of the edge, that vertical distance falls to about 0.47 eV.", "Holes, whose edge lies at the zone-boundary point k = (0, 0.5, 0): 4.31 mₑ at 5° from [1−11], 15.6 at 27° from [11−1] and 94 at 6° from [1−1−1], with a harmonic mean of 9.78. Their density-of-states mass, with all bands and valleys, is 7.09 mₑ. At the edge's own wavevector, the next band lies 0.22 eV lower. Among the states within 0.1 eV of the edge, that vertical distance falls to about 0.06 eV.", "The remaining notes are on the crystal's structure and ground state.", "Its volume ends 6% smaller than in the measured structure from which it began. The calculation leaves out thermal and zero-point expansion."], "on_the_method": {"known_error": "We have no test on crystals of molecules or on bands as narrow as its electrons' and holes', whose masses depend strongly on the functional, and whose real carriers often hop as small polarons."}}, "run_times": {"this_property": ["r²SCAN+rVV10 single point with band energies, 5 runs (60 atoms, 18 k-points): from 14 s (bands at 1 k-point) to 98 s (bands at 320 k-points) on 16 vCPUs (Intel Xeon), summing to 4.5 min.", "BoltzTraP2, band interpolation and Boltzmann transport (60 atoms, 3 bands, 304 irreducible k-points): 2 s on 4 vCPUs (Intel Xeon).", "Together these used 71 vCPU-minutes."]}}